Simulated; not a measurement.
{"formula": "Mg4CdS5", "space_group": "P3m1", "property": "piezoelectric response", "method": {"name": "r²SCAN, from the Berry phases and stresses of strained cells, the Born charges and the vibrations at Γ, at 0 K", "program": "dft", "known_error": "In our tests of r²SCAN on three crystals like wurtzite, d₃₃ was 2 to 20% from the measured one, and a soft crystal's coefficients, or those whose electrons' and atoms' parts largely cancel, can be much further off."}, "notes": ["The coefficients are the independent ones of one domain, in Voigt's notation, with x along a and y in the plane of a and b. e is for a held strain, and d for a free crystal.", "The remaining notes are on the crystal's structure and ground state.", "The gap in r²SCAN is typically 20 to 30% too narrow, by our tests."], "structure": {"cell": {"a": 4.055, "c": 32.621}, "sites": [["Mg", "1a", 0, 0, 0], ["Mg", "1a", 0, 0, 0.1967], ["Mg", "1a", 0, 0, 0.3936], ["Mg", "1a", 0, 0, 0.5905], ["Mg", "1a", 0, 0, 0.7954], ["Mg", "1b", "1/3", "2/3", 0.0983], ["Mg", "1b", "1/3", "2/3", 0.2952], ["Mg", "1b", "1/3", "2/3", 0.4921], ["Cd", "1b", "1/3", "2/3", 0.6916], ["Cd", "1b", "1/3", "2/3", 0.8963], ["S", "1a", 0, 0, 0.1215], ["S", "1a", 0, 0, 0.3184], ["S", "1a", 0, 0, 0.5153], ["S", "1a", 0, 0, 0.72], ["S", "1a", 0, 0, 0.9246], ["S", "1b", "1/3", "2/3", 0.023], ["S", "1b", "1/3", "2/3", 0.2199], ["S", "1b", "1/3", "2/3", 0.4168], ["S", "1b", "1/3", "2/3", 0.6134], ["S", "1b", "1/3", "2/3", 0.8181]], "relaxed_in": "r²SCAN", "starting_structure": "a calculated one from the Alexandria database"}, "values": {"largest_longitudinal_e_C_per_m2": 0.59, "largest_longitudinal_d_pC_per_N": 11.8, "largest_shear_d_pC_per_N": 15.8, "size_of_hydrostatic_d_pC_per_N": 0.8, "largest_longitudinal_g_mV_m_per_N": 162, "largest_thickness_coupling_k2_percent": 5.7, "largest_shear_thickness_coupling_k2_percent": 8.5, "largest_clamped_film_e31f_C_per_m2": 0.53, "largest_harvesting_figure_GPa": 4.2, "e_C_per_m2": {"e15": 0.19, "e22": -0.02, "e31": 0.25, "e33": -0.59}, "d_pC_per_N": {"d15": 10.2, "d22": -0.5, "d31": 5.5, "d33": -11.8}, "elastic_constants_GPa": {"C11": 88.5, "C12": 49.9, "C13": 43.0, "C33": 89.6, "C44": 18.4, "C14": -0.1}}, "ground_state": {"method": "r²SCAN", "program": "dft", "energy_above_hull_meV_per_atom": 21, "magnetic_order": "none"}, "notes_on_the_results": {"notes": ["The longitudinal e is largest in size along c, at −0.59 C/m². Of that, +0.43 comes from the electrons with the atoms held, and −1.02 from the atoms' shifts, to which the vibration at 326 cm⁻¹ (55% Mg and 45% S, by kinetic energy) gives −0.51.", "A plate's most nearly longitudinal thickness vibration has a coupling k² of up to 5.7%, with the plate's normal along c. Along it, the static permittivity with the cell held is 7.1, and the stiffness against stretching is 90 GPa. A shear thickness vibration's k² is up to 8.5%, with the normal along (x, y, z) = (0.00, −0.55, 0.84). Its motion is along (x, y, z) = (0.00, 0.86, 0.51), with an e of 0.36 C/m² in size and a stiffness at zero field of 22.2 GPa. The static permittivity along that normal is 7.0.", "In a film that its substrate holds in the plane, the transverse coefficient e₃₁,f, which is the charge on its faces for a stretch in the plane, is up to 0.53 C/m² in size, with the film's normal along c. With that normal, e₃₁,f is +0.53 C/m² for any stretch in the plane. Of the +0.53, −0.44 comes from the electrons with the atoms held, and +0.97 from the atoms' shifts, to which the vibration at 326 cm⁻¹ (55% Mg and 45% S, by kinetic energy) gives +0.50. The harvesting figure e₃₁,f²/ε is up to 4.2 GPa, with the normal along c, where the film's relative permittivity is 7.6.", "In size, the largest longitudinal d is 11.8 pC/N, along c. The largest voltage coefficient g of a plate with electrodes on its faces, which is d over the free crystal's permittivity, both along its normal, is 162 mV m/N, along c. The largest shear coefficient of any cut is 15.8 pC/N in size, with the field along (x, y, z) = (0.00, −0.53, 0.85), and the shear in a plane that contains the field. The hydrostatic coefficient, which is the polarisation that an equal pressure on all sides gives, is 0.8 pC/N in size. For a field along the polar axis, in whichever sense gives the larger result, the least of the three principal strain coefficients is −5.5 pC/N."]}, "run_times": {"this_property": ["r²SCAN DFPT Γ-point phonons, permittivity and Born charges with their ground state (20 atoms, 49 k-points, further k-points of its own for the field's response): 2.1 min on 16 vCPUs (AMD EPYC).", "r²SCAN single point with Berry-phase polarisation, 5 runs (20 atoms, 36 k-points): 44 to 67 s each on 4 vCPUs (AMD EPYC), summing to 5.0 min.", "Together these used 54 vCPU-minutes."]}}